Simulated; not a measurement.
{"formula": "Zr4ZnSb", "space_group": "P4/mcc", "property": "electric field gradients and quadrupole couplings", "method": {"name": "r²SCAN", "program": "dft", "known_error": "In our tests on 74 crystals, 83 quadrupole couplings of various elements lay typically 10% from the measured ones, and within 25% four times in five, though small ones can be far off."}, "notes": ["The gradients are for atoms at rest. Vzz is the tensor's principal value of largest size. A coupling is the size of eQVzz/h, for the isotope's tabulated quadrupole moment Q (Stone, IAEA, INDC(NDS)-0833, 2021).", "Spin–orbit coupling is left out, which can move the gradients at and beside Sb. In our tests it moved some heavy elements' by next to nothing, and Bi's in Bi₂Se₃ by over half."], "caution": "Some of these results are doubtful; see the notes after them.", "values": {"sites": {"Zr": {"Vzz_1e21_V_per_m2": 5.27, "asymmetry": 0.54, "isotope": "91Zr", "quadrupole_coupling_size_MHz": 22.4, "highest_NQR_line_MHz": 6.4}, "Zn": {"Vzz_1e21_V_per_m2": 2.63, "asymmetry": 0.0, "isotope": "67Zn", "quadrupole_coupling_size_MHz": 7.77, "highest_NQR_line_MHz": 2.33}, "Sb": {"Vzz_1e21_V_per_m2": 26.9, "asymmetry": 0.0, "Vzz_axis": "along c (towards a neighbouring Sb)", "isotope": "121Sb", "quadrupole_coupling_size_MHz": 354, "highest_NQR_line_MHz": 106}}}, "structure": {"cell": {"a": 6.724, "c": 5.689}, "sites": [["Zr", "8m", 0.1432, 0.3395, 0], ["Zn", "2a", 0, 0, 0.25], ["Sb", "2c", 0.5, 0.5, 0.25]], "relaxed_in": "r²SCAN", "starting_structure": "a calculated one from the Alexandria database"}, "ground_state": {"method": "r²SCAN", "program": "dft", "energy_above_hull_meV_per_atom": 102, "magnetic_order": "none"}, "notes_on_the_results": {"notes": ["By Löwdin's projections, Sb's p orbital along the axis of Vzz holds 1.01 electrons, and the two across it 1.33 each on average. These counts move charge from anions to cations, so they compare only between sites with like neighbours, and to about 0.03 electron. In our tests such counts followed large changes of a gradient, but not always those of about 10%.", "At Zr and Zn, a coarser mesh of k-points may change the gradient by up to a quarter, or by 0.04 × 10²¹ V/m² where it is small."]}, "run_times": {"this_property": ["r²SCAN single point with electric field gradients (12 atoms, 700 k-points): 14 s on 16 vCPUs (Intel Xeon).", "r²SCAN single point with electric field gradients (12 atoms, 360 k-points): 35 s on 4 vCPUs (Intel Xeon).", "r²SCAN single point (12 atoms, 360 k-points): 77 s on 4 vCPUs (Intel Xeon).", "Together these used 11 vCPU-minutes."]}}